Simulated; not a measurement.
{"formula": "Sr2Mg12Sn7", "space_group": "P-3", "property": "band gap", "method": {"name": "HSE06, without phonons or spin–orbit coupling, but for the values that name the coupling", "program": "dft", "known_error": "In our tests HSE06 closed several narrow gaps, of up to 0.3 eV, and an optical one of 0.75 eV. A zero can also be false where the real crystal has a lower symmetry."}, "caution": "The crystal's structure or ground state is in some doubt; see the notes after the results.", "values": {"band_gap_eV": 0.0, "band_gap_with_spin_orbit_eV": 0.0}, "structure": {"cell": {"a": 11.663, "c": 4.597}, "sites": [["Sr", "2d", "1/3", "2/3", 0.2439], ["Mg", "6g", 0.0482, 0.4285, 0.7502], ["Mg", "6g", 0.1111, 0.2593, 0.2424], ["Sn", "1a", 0, 0, 0], ["Sn", "6g", 0.1227, 0.7061, 0.7434]], "relaxed_in": "r²SCAN", "starting_structure": "a calculated one from the Alexandria database"}, "ground_state": {"method": "r²SCAN", "program": "dft", "energy_above_hull_meV_per_atom": 15, "band_gap_eV": 0.0, "band_gap_with_spin_orbit_eV": 0.0, "magnetic_order": "none"}, "notes_on_the_results": {"notes": ["The bands touch, cross or nearly do, so any gap is under 0.05 eV.", "The band edges aren't followed once the gap has closed, so how far the bands overlap or have crossed is unknown.", "When HSE06 is made self-consistent with spin–orbit coupling, any gap is still under 0.05 eV.", "The remaining notes are on the crystal's structure and ground state.", "Another structure of this formula, one built by analogy with a form of Sr₂Mg₁₂Pt₇, in space group P-6, lies 11 meV per atom below the crystal.", "The ground state's bands, in r²SCAN, touch or overlap only slightly, and that functional can close a real gap."]}, "run_times": {"this_property": ["HSE06 single point with band energies (21 atoms, 36 k-points, bands at 4 k-points): 30 s on 32 vCPUs (AMD EPYC).", "HSE06+SOC single point with band energies (21 atoms, 36 k-points, bands at 2 k-points): 16 min on 8 vCPUs (AMD EPYC).", "Together these used 2.4 vCPU-hours."]}}